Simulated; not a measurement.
{"formula": "Rb4IrO5", "space_group": "I4", "property": "relaxed structure and formation energy", "method": {"name": "r²SCAN", "program": "dft", "known_error": "On oxides and halides in our tests, it missed measured formation enthalpies by 0.07 eV per atom and volumes by 1% on average. Its competing phases and elements may have used any of our builds. Put on one zero, their energies agreed within 0.13 meV per atom in nine of ten, but about one magnetic run in fifty ended in another state."}, "notes": ["A learned potential took the relaxation's first steps, and DFT finished it. No distortion of lower symmetry was looked for, except any that an order of spins or orbitals brings, so the crystal may be unstable against one.", "The values with spin–orbit coupling rest on a further run, with no atom moved and the spins started along c. All the others leave it out.", "The hull is built from a list of measured and predicted phases of these elements, in the same method. Most of those were relaxed by a learned potential and then loosely by DFT, which in a few left the potential's cell as it was.", "In our tests the cohesive energies of 22 transition metals missed by 0.4 eV per atom on average, and a compound carries its elements' errors in proportion.", "A label such as O1 counts that element's sites, in the structure's order.", "The formation energy is relative to bcc Rb, fcc Ir and O₂ molecules.", "Our list of phases has no other structure of this formula, so none was compared.", "Its gap is called direct or indirect in the zone of the magnetic cell, which is twice as large as the crystal's primitive cell and folds its bands.", "With spin–orbit coupling a gap in r²SCAN is usually too narrow, so it needn't be nearer the real one than the gap without.", "The magnetic orders were compared without spin–orbit coupling, which is strong on Ir, and can change which is lowest.", "r²SCAN can choose the wrong magnetic order, or give one to a crystal that really has none."], "caution": "Some of these results are doubtful; see the notes after them.", "structure": {"cell": {"a": 8.4, "c": 5.642}, "sites": [["Rb", "8c", 0.0986, 0.2991, 0], ["Ir", "2a", 0, 0, 0.457], ["O", "2a", 0, 0, 0.1297], ["O", "8c", 0.0717, 0.2147, 0.5066]], "relaxed_in": "r²SCAN", "before_relaxation": {"source": "a calculated one from the Alexandria database", "space_group": "I4", "cell": {"a": 8.575, "c": 5.755}, "sites": [["Rb", "8c", 0.107, 0.295, 0], ["Ir", "2a", 0, 0, 0.4568], ["O", "2a", 0, 0, 0.1304], ["O", "8c", 0.0679, 0.2144, 0.5071]]}}, "values": {"formation_energy_eV_per_atom": -1.29, "energy_above_hull_meV_per_atom": 26, "cohesive_energy_eV_per_atom": 3.72, "band_gap_eV": 1.17, "gap_is_direct": false, "least_direct_gap_eV": 1.21, "density_g_per_cm3": 5.12, "volume_Å3_per_atom": 19.91, "magnetic_order": "antiferromagnetic", "kind_of_order_is_decided_in_this_method": true, "net_moment_μB_per_formula_unit": 0.0, "formation_energy_with_spin_orbit_eV_per_atom": -1.298, "band_gap_with_spin_orbit_eV": 0.86, "dimensions_of_bonding": 3, "is_polar": true, "nearest_neighbours_Å": {"Ir–O": 1.85, "Rb–O": 2.75}, "neighbours": {"Rb": "6 O (5 at 2.75 to 2.95 and 1 at 3.40 Å)", "Ir": "5 O (1 at 1.85 and 4 at 1.92 Å) [IrO₅ square pyramid]", "O1": "1 Ir at 1.85 Å and 4 Rb at 2.75 Å", "O2": "1 Ir at 1.92 Å and 5 Rb (4 at 2.77 to 2.95 and 1 at 3.40 Å)"}, "shortest_distances_of_other_pairs_Å": {"Rb–Ir": 3.69, "Rb–Rb": 3.74}, "lowest_mixture_of_other_formulas": [{"formula": "Rb3IrO4", "space_group": "I4/mmm", "share_of_atoms": 0.8, "formation_energy_eV_per_atom": -1.363, "structure_is_from": "Alexandria"}, {"formula": "Rb2O2", "space_group": "Immm", "share_of_atoms": 0.2, "formation_energy_eV_per_atom": -1.125, "structure_is_from": "the Materials Project"}], "energy_above_that_mixture_meV_per_atom": 26}, "notes_on_the_results": {"notes": ["The relaxed crystal is itself among the listed phases, one from Alexandria.", "Without a U, the gap in r²SCAN of a compound with moments on an open d shell can be several times too narrow."]}, "run_times": {"relaxation_and_ground_state": ["The learned potential PET-MAD, first guess at the structure, which DFT may not use (10 atoms): 14 s on 4 vCPUs (Intel Xeon).", "r²SCAN single point, 7 runs: from 8 s (10 atoms, 32 k-points, spin-polarised, light settings) to 29 s (10 atoms, 256 k-points, spin-polarised) on 4 vCPUs (Intel Xeon), summing to 1.8 min.", "r²SCAN single point (20 atoms, 128 k-points, spin-polarised): 13 s on 16 vCPUs (AMD EPYC).", "r²SCAN relaxation (10 atoms, 96 k-points, spin-polarised, 6 steps): 17 s on 16 vCPUs (Intel Xeon).", "r²SCAN single point with band energies, 4 runs (20 atoms, spin-polarised): from 6 s (16 k-points, bands at 12 k-points) to 31 s (128 k-points, bands at 13 k-points) on 16 vCPUs, summing to 87 s.", "r²SCAN+SOC single point with band energies, 2 runs (20 atoms, 16 k-points): 13 s (bands at 12 k-points) and 24 s (with a search for the band edges over many further k-points) on 16 vCPUs.", "Together these used 49 vCPU-minutes."]}}